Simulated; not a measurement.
{"material": "amorphous SiO₂/largely crystalline HfO₂ with an oxide layer of 50% Ce and 50% Te", "family": "dipole layers between amorphous silica and largely crystalline hafnia", "design": {"dopant": "Ce", "codopant": "Te", "share": 50}, "added_cations_1e14_per_cm2": {"Ce": 3.63, "Te": 3.63}, "method": "Learned potentials made this structure. NEP89 quenched the two films, and PET-MAD relaxed them, and then, with every mass set to 25 u, melted the middle of the stack at 5000 K, held it at 3200 K for 4.5 ps, cooled it to 1400 K in 9 ps and then to 100 K, and relaxed it. r²SCAN at 500 eV (PAW, Γ point, dipole correction) then relaxed it for up to 12 steps, towards 0.12 eV/Å. Atoms tagged 0 stayed where the potentials put them, and those tagged 2 moved as one body. The undoped stacks' and crystalline oxides' values were calculated beforehand in the DFT code, with the same PAW files. A threshold shift is the vacuum step of a blank, which is the same stack with a layer of HfO₂, less this stack's.", "check_against_measurements": "This method missed its check: for six elements, differences between mean shifts were 0.32 V off, where 0.25 was allowed and predicting no change gives 0.44. That supports a large change's direction, and not its size. The other quantities are unchecked. No measured shift was compared for Ce. No measured shift was compared for Te.", "limits": "There is no silicon channel, gate metal or fixed charge, and the layer was put at the interface by hand. The potentials have no explicit long-range electrostatics. PET-MAD's energies favour large dipoles more than r²SCAN's do, so it probably exaggerates differences between layers. The slab's free faces can set its gap. The melt's height is fixed by an assumed volume for each oxide, which the added thickness mostly repeats.", "note": "This is one small glass. Its step scatters from glass to glass by 0.6 to 1.2 V, depending on the layer, so only the mean of many is a prediction. A state's shares are as the DFT code divides it among the atoms, and another division would give other shares.", "zero_of_the_shifts": "The blank only adds HfO₂ to HfO₂, which should shift nothing, yet its vacuum step lies 0.26 ± 0.05 V from that of the stack with no layer, for an unknown cause. So the zero of these shifts is unsure by about that much, and those from the blank were mostly more negative than the measured ones.", "threshold_shift_of_all_cells_V": {"mean": -0.607, "standard_error": 0.07, "cells": 121, "mean_from_the_stack_with_no_layer": -0.352}, "r2SCAN": {"vacuum_step_hafnia_less_silica_eV": -0.911, "slab_gap_eV": 1.108, "highest_filled_state_shares": {"O": 0.9, "Si": 0.0, "Hf": 0.04, "Ce": 0.04, "Te": 0.02}, "lowest_empty_state_shares": {"O": 0.04, "Si": 0.0, "Hf": 0.0, "Ce": 0.96, "Te": 0.0}, "threshold_shift_V": -1.475, "largest_force_left_eV_per_angstrom": 0.301, "dopants": {"Ce": {"effective_coordination_number": 5.06, "oxygen_bond_angstrom": 2.24, "share_of_its_oxygens_on_Si": 0.25, "share_of_its_oxygens_on_Hf": 0.65}, "Te": {"effective_coordination_number": 3.25, "oxygen_bond_angstrom": 1.911, "share_of_its_oxygens_on_Si": 0.36, "share_of_its_oxygens_on_Hf": 0.36}}, "Si_O_Si_bridges": 42, "oxygens_on_one_Si": 12, "O_O_bonds": 0}, "structure_from_the_learned_potentials": {"cell_angstrom": [10.5, 10.5, 30.0], "elements": "O Si Si Si O O O Si O O O Si Si O Si O Si Si Si O Si O O Si O O O Si Si O O O O O Si O O Si O O Si O O O O Si O O Si O O O O Si O Si O O O Si Si O O Si O O O O O O O O Hf O O Hf O O O O Hf O O Hf Hf O Hf O O O Hf O Hf O O O O O Hf O Hf O O O Hf O O Hf O O Hf Hf O O Hf O O O O Hf Hf O O O O Hf O Hf O O Hf O O O Hf O O O Hf O Hf O O Hf O Ce O O O Te O Ce Te O Te O O O O O O O Te O Ce O Ce O", "tags": "111000111110010001101110010110011100010110000011001010110000011100100001212122111212211222111112212121112212111121222211221111222212112222221121111111111111111111111111", "positions_angstrom": [[3.263, 3.376, 12.549], [4.094, 4.316, 11.569], [6.406, 7.384, 9.327], [1.159, 3.825, 6.094], [6.919, 7.622, 6.11], [6.469, 1.469, 6.331], [10.246, 4.19, 10.068], [9.148, 3.554, 11.087], [1.769, 10.315, 10.571], [1.415, 7.003, 12.549], [3.693, 5.885, 11.78], [8.874, 3.632, 6.419], [10.361, 4.846, 8.595], [0.641, 6.758, 15.457], [3.841, 4.795, 5.898], [1.033, 4.197, 7.681], [7.846, 0.888, 7.008], [8.213, 1.057, 10.067], [3.27, 9.742, 10.311], [4.77, 3.497, 5.499], [6.87, 5.401, 11.742], [9.78, 0.671, 10.274], [3.132, 7.743, 16.072], [8.081, 8.376, 6.994], [1.217, 0.791, 8.331], [6.823, 6.372, 13.075], [1.856, 8.238, 7.512], [5.749, 10.374, 16.162], [0.529, 10.467, 9.531], [8.982, 2.022, 6.713], [10.392, 9.069, 8.963], [7.202, 0.238, 11.013], [5.71, 4.299, 11.881], [3.134, 5.001, 14.94], [2.26, 1.358, 7.228], [3.602, 4.779, 7.497], [3.718, 9.927, 8.721], [0.725, 0.15, 14.957], [2.317, 4.683, 5.305], [8.083, 2.657, 10.256], [5.912, 9.807, 11.357], [7.567, 8.204, 8.553], [1.594, 2.268, 6.079], [10.159, 4.002, 5.468], [4.715, 6.122, 5.576], [6.066, 3.047, 6.382], [2.55, 0.368, 18.42], [5.819, 8.516, 10.342], [0.318, 7.854, 7.987], [0.245, 6.421, 8.761], [3.112, 8.205, 10.85], [8.157, 9.908, 6.452], [5.846, 1.449, 15.984], [4.162, 3.597, 8.439], [9.69, 2.678, 12.3], [3.297, 8.78, 14.832], [7.372, 3.883, 5.858], [3.384, 2.216, 8.04], [7.768, 0.681, 8.594], [3.17, 9.232, 7.345], [5.41, 7.195, 6.586], [3.961, 3.932, 9.992], [6.823, 6.202, 10.347], [2.987, 7.269, 12.167], [5.585, 6.609, 8.101], [2.811, 0.039, 6.452], [4.446, 10.498, 11.14], [9.612, 7.793, 6.866], [8.996, 4.578, 7.742], [4.389, 8.449, 6.654], [5.712, 3.369, 7.954], [3.656, 8.003, 13.455], [4.23, 0.024, 24.266], [3.716, 6.466, 18.482], [5.702, 0.025, 22.881], [3.294, 3.362, 20.581], [2.937, 8.781, 24.638], [8.222, 7.023, 22.687], [7.981, 1.055, 13.818], [4.964, 4.316, 19.956], [0.953, 7.051, 20.244], [8.225, 3.524, 22.688], [1.734, 8.792, 21.056], [4.23, 3.524, 24.269], [6.814, 5.277, 23.172], [7.952, 0.238, 19.193], [9.583, 0.878, 18.01], [5.697, 7.025, 22.879], [0.131, 1.774, 24.689], [0.13, 8.776, 24.691], [2.049, 2.069, 17.303], [6.16, 2.123, 18.681], [7.261, 3.4, 20.257], [7.199, 8.808, 20.989], [7.242, 4.386, 18.425], [2.976, 0.025, 22.68], [5.378, 8.773, 24.694], [8.01, 7.086, 18.536], [9.482, 3.524, 24.269], [0.66, 0.674, 16.51], [1.563, 5.279, 23.167], [4.197, 9.531, 19.956], [8.351, 4.771, 11.829], [5.543, 9.962, 17.74], [1.567, 1.776, 23.166], [0.446, 7.028, 22.876], [9.118, 3.055, 20.029], [6.817, 1.774, 23.174], [0.056, 0.27, 19.801], [1.672, 2.033, 21.026], [5.801, 0.421, 19.698], [6.671, 2.974, 16.935], [5.702, 3.525, 22.882], [8.295, 6.707, 15.422], [1.566, 8.777, 23.164], [0.451, 0.026, 22.875], [0.128, 5.276, 24.691], [5.375, 5.276, 24.695], [1.415, 7.948, 18.483], [2.36, 0.185, 20.444], [9.48, 7.025, 24.268], [8.228, 0.018, 22.688], [0.497, 5.58, 18.317], [1.253, 3.708, 16.154], [2.494, 3.557, 18.738], [8.95, 10.064, 20.752], [2.974, 3.527, 22.684], [9.484, 0.022, 24.268], [8.188, 5.277, 24.642], [8.191, 1.777, 24.643], [2.297, 3.28, 14.345], [2.934, 5.281, 24.638], [7.051, 5.296, 21.048], [6.789, 1.61, 21.114], [6.815, 8.775, 23.172], [2.97, 7.034, 22.682], [0.449, 3.527, 22.876], [2.938, 1.778, 24.637], [4.227, 7.027, 24.267], [5.378, 1.774, 24.694], [0.313, 4.034, 19.618], [9.488, 9.434, 17.389], [8.188, 8.774, 24.645], [8.148, 6.928, 20.521], [0.288, 2.477, 18.268], [3.451, 8.75, 18.096], [1.997, 9.712, 14.62], [4.117, 1.536, 20.412], [9.815, 5.746, 20.518], [7.955, 9.681, 13.858], [5.103, 4.612, 17.059], [9.274, 2.692, 14.375], [6.662, 5.96, 14.964], [8.51, 2.137, 16.66], [5.536, 5.598, 18.642], [0.424, 4.52, 13.746], [9.753, 8.251, 20.432], [1.767, 5.093, 20.883], [7.082, 9.572, 15.564], [0.758, 1.597, 14.163], [6.136, 9.493, 12.92], [4.464, 9.748, 15.395], [0.039, 6.359, 13.727], [7.27, 4.161, 15.079], [9.644, 7.495, 17.318], [9.906, 9.779, 14.628], [2.338, 5.516, 16.77], [3.12, 2.048, 15.628]]}, "structure_after_r2SCAN": {"cell_angstrom": [10.5, 10.5, 30.0], "elements": "O Si Si Si O O O Si O O O Si Si O Si O Si Si Si O Si O O Si O O O Si Si O O O O O Si O O Si O O Si O O O O Si O O Si O O O O Si O Si O O O Si Si O O Si O O O O O O O O Hf O O Hf O O O O Hf O O Hf Hf O Hf O O O Hf O Hf O O O O O Hf O Hf O O O Hf O O Hf O O Hf Hf O O Hf O O O O Hf Hf O O O O Hf O Hf O O Hf O O O Hf O O O Hf O Hf O O Hf O Ce O O O Te O Ce Te O Te O O O O O O O Te O Ce O Ce O", "tags": "111000111110010001101110010110011100010110000011001010110000011100100001212122111212211222111112212121112212111121222211221111222212112222221121111111111111111111111111", "positions_angstrom": [[3.49, 3.41, 12.494], [4.302, 4.356, 11.525], [6.461, 7.312, 9.318], [1.159, 3.825, 6.094], [6.919, 7.622, 6.11], [6.469, 1.469, 6.331], [10.302, 4.133, 10.03], [9.254, 3.472, 11.072], [1.798, 10.296, 10.569], [1.6, 6.843, 12.476], [3.989, 5.942, 11.75], [8.874, 3.632, 6.419], [10.361, 4.846, 8.595], [0.826, 6.827, 15.294], [3.841, 4.795, 5.898], [1.033, 4.197, 7.681], [7.846, 0.888, 7.008], [8.235, 1.01, 10.066], [3.293, 9.708, 10.304], [4.77, 3.497, 5.499], [7.064, 5.368, 11.684], [9.802, 0.642, 10.271], [3.267, 7.959, 16.0], [8.081, 8.376, 6.994], [1.217, 0.791, 8.331], [7.006, 6.373, 12.979], [1.856, 8.238, 7.512], [5.852, 10.528, 16.021], [0.555, 10.452, 9.534], [8.982, 2.022, 6.713], [10.392, 9.069, 8.963], [7.255, 0.111, 10.972], [5.916, 4.252, 11.781], [3.391, 5.215, 14.801], [2.26, 1.358, 7.228], [3.602, 4.779, 7.497], [3.718, 9.927, 8.721], [1.013, 0.405, 14.807], [2.317, 4.683, 5.305], [8.112, 2.601, 10.315], [5.954, 9.702, 11.321], [7.567, 8.204, 8.553], [1.594, 2.268, 6.079], [10.159, 4.002, 5.468], [4.715, 6.122, 5.576], [6.066, 3.047, 6.382], [2.861, 0.472, 18.373], [5.828, 8.386, 10.361], [0.318, 7.854, 7.987], [0.245, 6.421, 8.761], [3.13, 8.161, 10.775], [8.157, 9.908, 6.452], [6.088, 1.59, 15.889], [4.162, 3.597, 8.439], [9.926, 2.566, 12.198], [3.413, 8.925, 14.707], [7.372, 3.883, 5.858], [3.384, 2.216, 8.04], [7.768, 0.681, 8.594], [3.17, 9.232, 7.345], [5.41, 7.195, 6.586], [4.024, 3.974, 9.974], [7.046, 6.144, 10.268], [3.141, 7.25, 12.12], [5.585, 6.609, 8.101], [2.811, 0.039, 6.452], [4.495, 10.414, 11.15], [9.612, 7.793, 6.866], [8.996, 4.578, 7.742], [4.389, 8.449, 6.654], [5.712, 3.369, 7.954], [3.769, 8.094, 13.36], [4.554, 0.165, 24.165], [4.11, 6.596, 18.288], [6.026, 0.166, 22.78], [3.616, 3.498, 20.495], [3.262, 8.922, 24.537], [8.546, 7.164, 22.586], [7.765, 1.208, 13.546], [5.277, 4.444, 19.812], [1.229, 7.252, 20.295], [8.55, 3.665, 22.587], [2.071, 8.971, 20.965], [4.554, 3.666, 24.168], [7.138, 5.418, 23.072], [8.261, 0.287, 18.945], [9.938, 0.836, 17.819], [6.021, 7.166, 22.778], [0.455, 1.915, 24.588], [0.455, 8.917, 24.591], [2.382, 2.193, 17.252], [6.517, 2.229, 18.591], [7.616, 3.523, 20.152], [7.45, 9.013, 20.868], [7.626, 4.483, 18.307], [3.301, 0.166, 22.58], [5.702, 8.914, 24.593], [8.258, 7.34, 18.46], [9.806, 3.665, 24.168], [1.098, 0.754, 16.39], [1.888, 5.42, 23.066], [4.534, 9.647, 19.884], [8.524, 4.696, 11.856], [5.678, 10.1, 17.592], [1.891, 1.917, 23.065], [0.77, 7.169, 22.775], [9.475, 3.215, 19.987], [7.141, 1.916, 23.073], [0.306, 0.361, 19.625], [2.016, 2.148, 20.926], [6.14, 0.509, 19.585], [6.992, 3.061, 16.841], [6.026, 3.666, 22.781], [8.468, 6.795, 15.315], [1.89, 8.918, 23.064], [0.775, 0.167, 22.774], [0.453, 5.417, 24.591], [5.7, 5.417, 24.594], [1.686, 7.899, 18.472], [2.76, 0.33, 20.391], [9.804, 7.166, 24.168], [8.552, 0.16, 22.588], [0.669, 5.525, 17.94], [1.648, 3.816, 16.126], [2.765, 3.682, 18.684], [9.193, 10.284, 20.632], [3.299, 3.668, 22.584], [9.809, 0.163, 24.167], [8.512, 5.418, 24.542], [8.515, 1.918, 24.543], [2.634, 3.394, 14.319], [3.259, 5.422, 24.537], [7.385, 5.44, 20.927], [7.228, 1.665, 20.983], [7.14, 8.916, 23.071], [3.294, 7.175, 22.582], [0.774, 3.668, 22.776], [3.262, 1.919, 24.536], [4.551, 7.168, 24.166], [5.703, 1.916, 24.594], [0.622, 4.168, 19.397], [9.929, 9.419, 17.09], [8.512, 8.915, 24.544], [8.431, 7.123, 20.432], [0.552, 2.54, 18.122], [3.699, 8.847, 18.053], [2.02, 9.721, 14.398], [4.49, 1.688, 20.316], [10.108, 5.966, 20.233], [7.967, 9.876, 13.732], [5.467, 4.666, 16.944], [9.459, 2.508, 14.248], [6.872, 5.978, 14.867], [8.818, 2.159, 16.47], [5.874, 5.697, 18.498], [0.616, 4.473, 13.749], [10.026, 8.458, 20.535], [2.037, 5.251, 20.755], [7.171, 9.685, 15.445], [1.225, 1.838, 14.055], [6.256, 9.362, 12.877], [4.557, 9.973, 15.193], [0.198, 6.271, 13.628], [7.552, 4.215, 14.98], [9.9, 7.427, 17.202], [9.938, 10.702, 14.454], [2.599, 5.67, 16.645], [3.501, 2.2, 15.609]]}, "run_times": ["melt and quench of 2 cells with the learned potential PET-MAD, 64 runs (168 atoms): 3,313 to 7,117 s each on 4 vCPUs (AMD EPYC).", "r²SCAN relaxation, 127 runs (168 atoms): 425 to 18,325 s each on 16 vCPUs (AMD EPYC, Intel Xeon).", "HSE06 single point, 4 runs (168 atoms): 764 to 3,109 s each on 16 vCPUs (AMD EPYC, Intel Xeon)."]}